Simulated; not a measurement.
{"formula": "CdGeN2", "space_group": "I-42d", "property": "point defect", "of": {"defect": "Sb on Ge's site"}, "method": {"name": "DD-RSH-CAM supercell at one k-point, with the atoms held where r²SCAN left them after a search in PBEsol, and corrected for its size", "program": "VASP 6.6.1, with our DFT code for the band gap and the permittivities, and pydefect 0.10.1 for the correction", "known_error": "Seventeen donors' levels were 0.19 eV from measured ones on average, but the six deeper than 0.1 eV were 0.4 off and the worst 1.7."}, "notes": ["Charges from +1 to −1 were calculated, in a supercell of 64 atoms whose images lie 9.8 Å apart. There, at one mean-value k-point, away from Γ, VASP relaxed nine defect structures with PBEsol, and then, with r²SCAN, the best at each charge that the defect held. A relaxation stops, often at its first step in the second functional, once it is predicted to gain under 4 meV more in the first or 8 meV in the second, and that gain is counted. One that runs out of steps may have up to 50 meV left. The size correction (after Kumagai and Oba) uses a static permittivity of 11.3 to 12.5 by axis.", "Only the nearest neighbours are listed, so longer bonds may be left out.", "A shallow level's depth isn't the hybrid's own, since the model takes its mass and permittivity from the study in r²SCAN.", "The remaining notes are on the crystal's structure and ground state.", "The gap in r²SCAN is typically 20 to 30% too narrow, by our tests."], "caution": "Some of these results are doubtful; see the notes after them.", "values": {"host_band_gap_eV": 2.24, "stable_charges": [1, 0], "transition_levels": [{"charges": "+1/0", "above_valence_band_eV": 2.23, "below_conduction_band_eV": 0.02, "kind": "shallow donor"}]}, "structure": {"cell": {"a": 4.92, "c": 8.624}, "sites": [["Cd", "4a", 0, 0, 0], ["Ge", "4b", 0, 0, 0.5], ["N", "8d", 0.3186, 0.25, 0.125]], "relaxed_in": "r²SCAN", "starting_structure": "a calculated one from the Materials Project"}, "ground_state": {"method": "r²SCAN", "program": "our DFT code", "energy_above_hull_meV_per_atom": 10, "magnetic_order": "none"}, "notes_on_the_results": {"notes": ["VASP then ran DD-RSH-CAM on two of the defect's structures and on the perfect cell, with the atoms held. Those are the states that were stable in r²SCAN or might become so, and the hybrid hasn't tested any other charge. The valence-band top is the perfect cell's highest level, moved by r²SCAN's step from its k-point to the true top, and the gap of 2.2 eV is DD-RSH-CAM's by our DFT code. DD-RSH-CAM's share of exact exchange falls from 100% at short range to 16% at long range, which is the inverse of the crystal's electronic permittivity, and is half way between at 0.3 Å.", "As the Fermi level rises through the gap, the defect's charge goes from +1 to 0. (+1/0) is shallow: no deeper state of its electron was found, and a hydrogen-like model with a calculated band mass of 0.16 free-electron masses binds it by roughly 0.016 eV. No negative state was found to be stable in the gap.", "Counting from the valence-band top, the study from r²SCAN's energies, in HSE06's gap of 2.0 eV, has (+1/0) shallow, about 0.016 eV from the conduction-band bottom by a hydrogen-like model.", "At a charge of +1, it has 4 N at 1.98 Å, where Ge had 4 N at 1.86 Å.", "In DD-RSH-CAM some of the charge is in a band at a charge of 0, so that state is left out.", "At a charge of −1 the extra electrons spread widely from each of the search's usual starting structures that settled in PBEsol, whose conduction band lies too low. So three distorted starting structures were relaxed again at a k-point where that band lies 1.02 eV higher. None gave a settled structure with those electrons localised in the gap. A DX centre isn't ruled out.", "These further numbers aren't settled. A state at a charge of 0 isn't counted, since some of the charge is in a band. If it is counted, then by DD-RSH-CAM's own states, at +1 and 0, (+1/0) lies 0.63 eV inside the conduction band. The energy of so spread an electron depends on the cell. At its one k-point, the perfect crystal's lowest empty level lies 1.24 eV above the conduction-band bottom, and the electron gains up to 0.31 eV by exchange with itself.", "The remaining notes are on the crystal's structure and ground state.", "The crystal lies 10 meV per atom above another structure of this formula, one from the Materials Project in space group Pna2_1."]}, "run_times": {"this_property": ["Our DFT code, r²SCAN DFPT permittivity and Born charges with their ground state (8 atoms, 200 k-points, 600-point k-mesh for the density and further k-points of its own for the field's response): 39 s on 16 vCPUs (AMD EPYC).", "Our DFT code, RPA@r²SCAN dielectric matrix at one q-point with its ground state (8 atoms, 9 k-points, 937 empty bands, 150 eV screening cutoff): 12 s on 16 vCPUs (Intel Xeon).", "Our DFT code, DD-RSH-CAM single point (8 atoms, 128 k-points): 22 s on 16 vCPUs (Intel Xeon).", "Our DFT code, DD-RSH-CAM's screened stand-in single point with band energies (8 atoms, 128 k-points, bands at 1 k-point): 41 s on 16 vCPUs (Intel Xeon).", "Our DFT code, r²SCAN single point (8 atoms, 5×5×5 k-mesh): 8 s on 4 vCPUs (AMD EPYC).", "Our DFT code, HSE06 single point with band energies (8 atoms, 128 k-points, bands at 1 k-point): 18 s on 16 vCPUs (AMD EPYC).", "Our DFT code, r²SCAN single point with band energies (8 atoms, 6×6×6 k-mesh, bands at 4 k-points): 10 s on 4 vCPUs (AMD EPYC).", "Our DFT code, r²SCAN DFPT Γ-point phonons, permittivity and Born charges with their ground state (8 atoms, 200 k-points, 600-point k-mesh for the density and further k-points of its own for the field's response): 42 s on 16 vCPUs (AMD EPYC).", "pydefect, finite-size charge corrections, 9 runs: 2 s each on 4 vCPUs, summing to 18 s.", "Its runs, timed or not, include those on the perfect crystal, and the semilocal search for the defect's structures."]}}